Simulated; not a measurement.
{"formula": "SbB3O6", "space_group": "C2", "property": "dielectric response", "method": {"name": "r²SCAN perturbation theory, at 0 K", "program": "dft", "known_error": "In our tests against measurements, in r²SCAN, electronic permittivities of main-group and closed-shell compounds were typically 4% too high (65 crystals), and static ones under 20 were 4% off (85, mostly measured at room temperature)."}, "notes": ["The indices and the reflectance, at normal incidence, hold well below the gap and above the vibrations, and the polarisability is by Clausius and Mossotti's relation. A single permittivity is a mean over directions, and the single index and the reflectance follow from the mean electronic permittivity. The principal indices are listed lowest first, and the birefringence is their spread.", "Tensors have x along a and y in the plane of a and b, and a Born tensor is that of the atom at its site's listed position, with a row for each direction of the field. An element's sites are numbered in the structure's order.", "The listed frequencies are harmonic, at Γ and transverse, with each degenerate set given once. Stability away from Γ wasn't calculated.", "The static permittivity is for a cell that keeps its shape, so it leaves out any part from a piezoelectric strain.", "The values leave out spin–orbit coupling.", "The remaining notes are on the crystal's structure and ground state.", "The gap in r²SCAN is typically 20 to 30% too narrow, by our tests."], "structure": {"cell": {"a": 7.122, "b": 5.015, "c": 6.42, "beta": 105.61}, "sites": [["Sb", "2a", 0, 0, 0], ["B", "2b", 0, 0.7339, 0.5], ["B", "4c", 0.2454, 0.578, 0.302], ["O", "4c", 0.0932, 0.9132, 0.6876], ["O", "4c", 0.1481, 0.567, 0.4537], ["O", "4c", 0.1983, 0.7258, 0.1166]], "relaxed_in": "r²SCAN", "starting_structure": "a calculated one, made by putting other elements into a structure from the Materials Project or the Crystallography Open Database and relaxing it with the learned potential PET-OMat"}, "values": {"static_permittivity": 9.58, "electronic_permittivity": 3.25, "ionic_permittivity": 6.33, "refractive_index": 1.8, "principal_refractive_indices": [1.718, 1.769, 1.914], "birefringence": 0.196, "reflectance_below_the_gap": 0.082, "electronic_polarisability_Å3_per_formula_unit": 11.3, "static_permittivity_tensor": [[11.5, 0, -5.6], [0, 4.98, 0], [-5.6, 0, 12.3]], "electronic_permittivity_tensor": [[3.45, 0, -0.26], [0, 2.95, 0], [-0.26, 0, 3.34]], "born_charges_e": [{"site": "Sb", "mean": 3.93, "tensor": [[4.67, 0, -0.85], [0, 3.32, 0], [-0.59, 0, 3.79]]}, {"site": "B1", "mean": 2.83, "tensor": [[2.73, 0, -0.01], [0, 2.56, 0], [-0.1, 0, 3.19]]}, {"site": "B2", "mean": 2.29, "tensor": [[2.43, -0.79, -0.26], [-0.66, 1.83, -0.56], [-0.75, -0.51, 2.6]]}, {"site": "O1", "mean": -2.03, "tensor": [[-2.08, -0.61, 0.3], [-0.7, -1.6, -0.54], [0.25, -0.85, -2.41]]}, {"site": "O2", "mean": -1.74, "tensor": [[-2.15, 0.54, 0.69], [0.51, -1.27, -0.09], [0.95, -0.18, -1.81]]}, {"site": "O3", "mean": -1.89, "tensor": [[-1.91, 1.15, -0.31], [0.72, -1.9, 0.78], [-0.1, 0.95, -1.87]]}], "infrared_active_frequencies_cm-1": [135, 140, 189, 191, 218, 248, 274, 320, 383, 401, 458, 586, 639, 640, 667, 680, 712, 729, 814, 940, 948, 1075, 1106, 1215, 1225, 1389, 1480], "permittivity_that_each_adds": [1.99, 1.93, 0.01, 0.37, 0.01, 0.15, 0.0, 0.01, 0.02, 0.03, 0.26, 0.09, 0.02, 0.03, 0.11, 0.0, 0.2, 0.1, 0.26, 0.11, 0.07, 0.01, 0.05, 0.16, 0.11, 0.21, 0.01], "other_optical_frequencies_cm-1": [], "highest_polar_longitudinal_frequency_cm-1": 1530}, "ground_state": {"method": "r²SCAN", "program": "dft", "energy_above_hull_meV_per_atom": 0, "magnetic_order": "none"}, "notes_on_the_results": {"notes": ["Of the 6.33 that the ions add to the mean permittivity, 1.99 comes from the vibration at 135 cm⁻¹ (kinetic energy 65% O and 25% Sb) and 1.93 from that at 140 cm⁻¹ (60% O and 31% Sb). The polar vibrations' mean frequency, weighted by what each adds and taken over inverse squares, is 168 cm⁻¹.", "The lowest optical vibration's kinetic energy is 65% O and 25% Sb, and the highest one's 68% B and 32% O."]}, "run_times": {"this_property": ["r²SCAN DFPT Γ-point phonons, permittivity and Born charges with their ground state (10 atoms, 96 k-points, 256-point k-mesh for the field's response in a reduced basis): 3.6 min on 16 vCPUs (AMD EPYC)."]}}